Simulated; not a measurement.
{"formula": "RbKCd2Cl6", "space_group": "Cmcm", "property": "orbital make-up of the electronic states", "method": {"name": "r²SCAN+rVV10, with Löwdin's projections of the states", "program": "our DFT code", "known_error": "In our tests on 61 crystals, our DFT code and VASP agreed within 0.05 eV on a centre and 1 point on a share nine times in ten, but another choice of orbitals often changes a share by 10 to 60% of itself, and typically moves a centre by 0.1 eV, or by 0.3 for an early metal's d and 0.7 for a metal's p."}, "notes": ["Our DFT code projects the states on free atoms' orbitals, made orthogonal by Löwdin's method, and our own script averages over energy, so counts and shares are approximate.", "A shell's centre is the mean energy of the middle 80% of its filled states, over all its element's atoms, and its marks are the means around their 10% and 90% points. Its count includes its share of the bonds, so a formally empty shell has one too.", "In our tests against measurement (in arXiv:1505.05245 and arXiv:2007.11150), r²SCAN put the d states of Zn and Cd 1.6 to 3.2 eV too high.", "Energies are from the valence-band top, and states are counted down to −17 eV. A shell may have gaps between its marks, so its centre is a mean and needn't be a level. Weight in a distant band can pull a mark far out, and the centre too.", "The shares of the highest filled and the lowest empty state are means over any states that are degenerate with them. Those within 0.3 eV can differ, since a flatter band nearby can outweigh that state.", "These states are calculated without spin–orbit coupling, which would split Rb 4p.", "The remaining notes are on the crystal's structure and ground state.", "The gap of a halide in r²SCAN+rVV10 is typically 25 to 35% too narrow, by our tests."], "caution": "Some of these results are doubtful; see the notes after them.", "values": {"filled_shells": {"Rb 4p": {"electrons_per_atom": 6.0, "centre_eV": -8.44, "lower_mark_eV": -8.6, "upper_mark_eV": -8.3}, "K 3p": {"electrons_per_atom": 6.0, "centre_eV": -11.42, "lower_mark_eV": -11.5, "upper_mark_eV": -11.4}, "Cd 4d": {"electrons_per_atom": 10.0, "centre_eV": -6.55, "lower_mark_eV": -6.7, "upper_mark_eV": -6.0}, "Cl 3p": {"electrons_per_atom": 5.7, "centre_eV": -1.14, "lower_mark_eV": -2.8, "upper_mark_eV": -0.3}}, "shares_within_0.3_eV_of_the_valence_band_top_percent": {"Cl 3p": 97, "Cd 4d": 2, "the rest": 1}, "shares_within_0.3_eV_of_the_conduction_band_bottom_percent": {"Cl 3p": 15, "the rest": 85}, "shares_of_the_highest_filled_state_percent": {"Cl 3p": 97, "Cd 4d": 2}, "shares_of_the_lowest_empty_state_percent": {"Cl 3p": 12, "the rest": 87}}, "structure": {"cell": {"a": 14.556, "b": 15.144, "c": 5.475}, "sites": [["Rb", "4c", 0, 0.0932, 0.25], ["K", "4c", 0, 0.7078, 0.25], ["Cd", "8g", 0.2161, 0.4065, 0.25], ["Cl", "8g", 0.1164, 0.9005, 0.25], ["Cl", "8g", 0.1207, 0.276, 0.25], ["Cl", "8g", 0.181, 0.5718, 0.25]], "relaxed_in": "r²SCAN+rVV10", "starting_structure": "a calculated one from the Alexandria database"}, "ground_state": {"method": "r²SCAN+rVV10", "program": "our DFT code", "energy_above_hull_meV_per_atom": 92, "magnetic_order": "none"}, "notes_on_the_results": {"notes": ["The highest energy at which Rb 4p holds most of the states is −8.34 eV, and the next band begins 1.60 eV above that. The highest energy at which K 3p holds most of the states is −11.34 eV, and the next band begins 2.65 eV above that.", "The rest of the states lies in shells that aren't named, such as most elements' outer s, or in no orbital, as between the atoms. At the conduction-band bottom it is so large that the named shells are a poor description. Most metals' empty p shells aren't projected on, so their neighbours' counts and shares take in part of that weight.", "The remaining notes are on the crystal's structure and ground state.", "The crystal's relaxation moved far from the starting structure.", "The crystal's relaxation began in space group C2/c with 20 atoms in the primitive cell, and ended within 0.03 Å of the higher symmetry of space group Cmcm."]}, "run_times": {"this_property": ["Our DFT code, r²SCAN+rVV10 single point with density of states (20 atoms, 45 k-points, 360-point k-mesh for the density of states): 96 s on 16 vCPUs (Intel Xeon)."]}}